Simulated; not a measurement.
{"formula": "HfCrP", "space_group": "Pnma", "property": "electric field gradients and quadrupole couplings", "method": {"name": "r²SCAN", "program": "dft", "known_error": "In our tests on 74 crystals, none a known magnet or with a U, 83 quadrupole couplings lay typically 10% from the measured ones, but small ones can be far off, and in four salts with nearly degenerate d orbitals Fe's Mössbauer splittings were mostly 1.6 to 3 times too large."}, "notes": ["The gradients are for atoms at rest. Vzz is the tensor's principal value of largest size. A coupling is the size of eQVzz/h, for the isotope's tabulated quadrupole moment Q (Stone, IAEA, INDC(NDS)-0833, 2021).", "Spin–orbit coupling is left out, which can move the gradients at and beside Hf. In our tests it moved some heavy elements' by next to nothing, and Bi's in Bi₂Se₃ by over half.", "The gradients are those of the magnetic state, whose order, uneven filling of the orbitals or slight distortion can give a site a gradient or an asymmetry that the structure's symmetry forbids. Where it makes a site's atoms differ, the largest is given. An NQR line leaves out the hyperfine field of that order, which would split it.", "The remaining notes are on the crystal's structure and ground state.", "r²SCAN puts the magnetic metals Cr, Fe and Co too low in energy beside many of their compounds, so one that has been made can seem unstable, most of all where that element is among its competing phases.", "r²SCAN can give a metal moments that are too large, or that the real one lacks, and can choose the wrong order."], "caution": "Some of these results are doubtful; see the notes after them.", "values": {"sites": {"Hf": {"Vzz_1e21_V_per_m2": 6.06, "asymmetry": 0.97, "isotope": "177Hf", "quadrupole_coupling_size_MHz": 494, "highest_NQR_line_MHz": 95.0}, "Cr": {"Vzz_1e21_V_per_m2": 1.64, "asymmetry": 0.69, "Vzz_axis": "at 55° to its shortest bond (to P)", "isotope": "53Cr", "quadrupole_coupling_size_MHz": 5.96, "highest_NQR_line_MHz": 3.21}, "P": {"Vzz_1e21_V_per_m2": 1.35, "asymmetry": 0.66}}}, "structure": {"cell": {"a": 6.36, "b": 3.693, "c": 7.58}, "sites": [["Hf", "4c", 0.0289, 0.25, 0.173], ["Cr", "4c", 0.1379, 0.25, 0.5568], ["P", "4c", 0.2665, 0.25, 0.865]], "relaxed_in": "r²SCAN", "starting_structure": "a calculated one from the Materials Cloud three-dimensional crystals database, as copied in the data set Massive Atomic Diversity"}, "ground_state": {"method": "r²SCAN", "program": "dft", "energy_above_hull_meV_per_atom": 11, "magnetic_order": "antiferromagnetic"}, "notes_on_the_results": {"notes": ["By Löwdin's projections, Cr's d orbitals hold 5.19 electrons, and dxy + dx²−y² − (dxz + dyz)/2 − dz² is +0.09, with z along the axis of Vzz. These counts move charge from anions to cations, so they compare only between sites with like neighbours, and to about 0.03 electron. A positive imbalance makes Vzz more positive, but uneven p orbitals, which aren't counted, often outweigh it.", "At Hf and P, a coarser mesh of k-points may change the gradient by up to a quarter, or by 0.04 × 10²¹ V/m² where it is small.", "Where the asymmetry is near 1, Vzz's sign and axis say little."]}, "run_times": {"this_property": ["r²SCAN single point with electric field gradients, 2 runs (12 atoms, spin-polarised): 43 s (480 k-points) and 1.7 min (1,008 k-points) on 16 vCPUs (AMD EPYC).", "r²SCAN single point (12 atoms, 480 k-points, spin-polarised): 72 s on 16 vCPUs (AMD EPYC).", "Together these used 58 vCPU-minutes."]}}